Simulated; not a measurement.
{"property": "charge levels of a point defect", "host": "wurtzite GaN", "formula": "GaN", "space_group": "P6_3mc", "defect": "Fe on a site of Ga", "symbol": "Fe_Ga", "method": "The defects' values and the gaps are calculated by DFT, and not measured. The main ones are the hybrid HSE06's, with r²SCAN's beside them where those were obtained. The program is the DFT code, a plane-wave PAW code, at 420 eV, with one mean-value k-point in each supercell. In every functional the cell is held at r²SCAN's lattice, and the host's sites and the distances between them are r²SCAN's. At each charge r²SCAN relaxed many starts in the small cell (sites, bonds made or broken, spins and random moves), and the best of those in the main cell. HSE06 then relaxed the best few at the charges that might be stable, with further starts where a carrier might settle on one atom. Charged cells have Kumagai and Oba's correction (Phys. Rev. B 89, 195205), by our own code, with the static permittivity. Band edges are the perfect crystal's in the same functional, a hybrid's from a coarse mesh plus r²SCAN's change to a fine one, and they aren't shifted to the measured gap. As a check of the size, r²SCAN's lowest structures were relaxed again in the large cell. There is no spin–orbit coupling, dispersion term or vibrational energy. Each run's spin is collinear and fixed. Open shells with no net spin were tried only on dangling bonds in a covalent crystal, or where some moments had turned over by themselves. Holes on separate anions were mostly tried only with parallel spins, so their net spin is undecided.", "known_error": "Against 60 measured levels of pairs, most of them in Si and none a deep one in an oxide, this method's HSE06 missed by 0.09 eV on average and by at most 0.42, so close levels or spins may be in the wrong order, and 14 of the 60 came out metastable or at or beyond a band's edge. Against 18 measured binding energies HSE06 missed by 0.21 eV on average and by at most 0.74, nearly always binding too strongly. Other functionals' values weren't checked against measurements. Levels in wide-gap oxides and nitrides are probably less sure, since they move with the share of exact exchange. The large cell moved about 95% of r²SCAN's levels and bindings by 0.09 eV or less, though it tends to move a layered host's further. Searching 61 defects again, with three times the random moves, found a lower state in HSE06 for 5 of them, by 0.2 to 0.5 eV, and at 7 of 183 stable charges.", "definitions": "Each charge has the lowest sites, shape and spin that were found for it, so a level may join states on unlike sites. Levels are thermodynamic. Stable charges, structures and unlabelled values are HSE06's. A level at or just beyond an edge is of a localised state, and may lie inside the real gap, above all where HSE06's is too narrow. Another functional's values are for the same charges, from its own valence band, and may lie outside its own gap. They're left out where no such state was obtained in it, or its lowest isn't counted. A state isn't counted if a carrier has over 30% of its weight spread on the far half of the atoms, so shallow, hydrogen-like levels are missing, and such a donor or acceptor shows as charged across the gap. Nor is one in which the host breaks down at an extreme charge, by joining its anions with more holes than the parts bring or by further atoms leaving their sites, though most that have a milder charge's shape do count, as do most pairs with v_O at +2. Such states weren't searched in full. A state's energy is its cell's less the perfect cell's, with its electrons exchanged at the valence band's top and no reservoir for its atoms. Its nearest atoms are in Å from its middle. An atom's moment is the spin in its share of the cell, which can be a neighbour's dangling bond's. A small v is a vacancy.", "notes_with_values_in_HSE06_unless_they_name_another_method": [], "band_gap_eV": {"HSE06": 3.2, "r2SCAN": 2.35}, "stable_charges_in_HSE06": [0, -1], "charge_transition_levels": [{"transition": "(0/-1)", "above_valence_band_eV": {"HSE06": 2.75, "r2SCAN": 2.51, "r2SCAN_in_the_large_cell": 2.51}, "below_conduction_band_in_HSE06_eV": 0.45}], "states": [{"method": "HSE06", "charge": 3, "stable_for_fermi_levels_eV": null, "net_spin_μB": 2, "structure": "One Fe lies on a 4-fold site of Ga, with 4 N at 1.77 to 1.78 Å. Its largest moments, in μB, are 2.27 on Fe.", "energy_eV": {"HSE06": -693.277}, "of_which_Kumagai_Oba_correction_eV": 1.44}, {"method": "HSE06", "charge": 2, "stable_for_fermi_levels_eV": null, "net_spin_μB": 3, "structure": "One Fe lies on a 4-fold site of Ga, with 4 N at 1.87 to 1.88 Å. Its largest moments, in μB, are 3.42 on Fe, -0.13 on N, -0.11 on N and 0.10 on N.", "energy_eV": {"HSE06": -694.006}, "of_which_Kumagai_Oba_correction_eV": 0.641}, {"method": "HSE06", "charge": 1, "stable_for_fermi_levels_eV": null, "net_spin_μB": 4, "structure": "One Fe lies on a 4-fold site of Ga, with 4 N at 1.91 to 1.94 Å. Its largest moments, in μB, are 3.84 on Fe, 0.15 on N and 0.13 on N.", "energy_eV": {"HSE06": -694.43}, "of_which_Kumagai_Oba_correction_eV": 0.169}, {"method": "HSE06", "charge": 0, "stable_for_fermi_levels_eV": [0.0, 2.75], "net_spin_μB": 5, "structure": "One Fe lies on a 4-fold site of Ga, with 4 N at 1.96 to 1.97 Å. Its largest moments, in μB, are 4.13 on Fe, 0.16 on N, 0.16 on N, 0.16 on N and 0.16 on N.", "energy_eV": {"HSE06": -694.459}, "of_which_Kumagai_Oba_correction_eV": 0, "nearest_atoms": ["Fe 0.00 0.00 0.00", "N 0.00 1.86 -0.64", "N -1.61 -0.93 -0.64", "N 1.61 -0.93 -0.64", "N 0.00 0.00 1.97"]}, {"method": "HSE06", "charge": -1, "stable_for_fermi_levels_eV": [2.75, 3.2], "net_spin_μB": 4, "structure": "One Fe lies on a 4-fold site of Ga, with 4 N at 2.03 to 2.06 Å. Its largest moments, in μB, are 3.62 on Fe.", "energy_eV": {"HSE06": -691.708}, "of_which_Kumagai_Oba_correction_eV": 0.152, "nearest_atoms": ["Fe 0.00 0.00 0.00", "N 1.67 -0.96 -0.64", "N -1.68 -0.94 -0.66", "N -0.02 1.93 -0.66", "N 0.00 0.00 2.06"]}], "search": {"charges_tried": [-2, -1, 0, 1, 2, 3, 4], "r2SCAN_relaxations_in_the_small_cell": 355, "r2SCAN_relaxations_in_the_main_cell": 19, "HSE06_relaxations": 8}, "host_crystal": {"lattice": "relaxed in r²SCAN", "primitive_cell_Å": ["3.1830 0.0000 0.0000", "-1.5915 2.7566 0.0000", "0.0000 0.0000 5.1833"], "atoms_Å": ["Ga 0.0000 1.8377 0.0001", "Ga 1.5915 0.9189 2.5917", "N 0.0000 1.8377 1.9530", "N 1.5915 0.9189 4.5447"], "static_permittivity_in_r2SCAN_xx_yy_zz": [9.6, 9.6, 10.6], "supercells": {"small": {"atoms": 72, "nearest_image_Å": 9.9}, "main": {"atoms": 156, "nearest_image_Å": 12.6, "matrix": [[3, -1, 1], [-2, -3, 2], [1, -2, -2]], "k_point": [0.23, 0.27, 0.25]}, "large": {"atoms": 312, "nearest_image_Å": 16.4}}}, "run_times": ["search of many r²SCAN relaxations, four at a time, in the small cell, 7 runs (72 atoms): 815 to 2,718 s each on 16 vCPUs (AMD EPYC).", "r²SCAN relaxation, in the main cell, 20 runs: 49 to 1,001 s each on 8 vCPUs (AMD EPYC).", "HSE06 band edges, in the primitive cell (4 atoms): 11 s on 32 vCPUs (AMD EPYC).", "r²SCAN band edges, in the primitive cell, 2 runs (4 atoms): 6 to 9 s each on 32 vCPUs (AMD EPYC).", "HSE06 relaxation, in the main cell, 9 runs: 6 to 26 s each on one H100.", "r²SCAN relaxation, in the large cell: 58 s on 32 vCPUs (AMD EPYC).", "r²SCAN relaxation, in the large cell, 4 runs: 8 to 16 s each on one H100."]}